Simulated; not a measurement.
{"formula": "Nb3Mo3B4", "space_group": "Amm2", "property": "electric field gradients and quadrupole couplings", "method": {"name": "r²SCAN", "program": "dft", "known_error": "In our tests on 74 crystals, 83 quadrupole couplings of various elements lay typically 10% from the measured ones, and within 25% four times in five, though small ones can be far off."}, "notes": ["The gradients are for atoms at rest. Vzz is the tensor's principal value of largest size. A coupling is the size of eQVzz/h, for the isotope's tabulated quadrupole moment Q (Stone, IAEA, INDC(NDS)-0833, 2021). A site's number counts its element's sites in the structure's order."], "caution": "Some of these results are doubtful; see the notes after them.", "values": {"sites": {"Nb1": {"Vzz_1e21_V_per_m2": -2.36, "asymmetry": 0.32, "isotope": "93Nb", "quadrupole_coupling_size_MHz": 18.3, "highest_NQR_line_MHz": 3.02}, "Nb2": {"Vzz_1e21_V_per_m2": -1.8, "asymmetry": 0.1, "isotope": "93Nb", "quadrupole_coupling_size_MHz": 13.9, "highest_NQR_line_MHz": 2.32}, "Mo1": {"Vzz_1e21_V_per_m2": 5.53, "asymmetry": 0.66, "isotope": "95Mo", "quadrupole_coupling_size_MHz": 2.94, "highest_NQR_line_MHz": 0.823}, "Mo2": {"Vzz_1e21_V_per_m2": 1.38, "asymmetry": 0.35, "isotope": "95Mo", "quadrupole_coupling_size_MHz": 0.734, "highest_NQR_line_MHz": 0.215}, "B1": {"Vzz_1e21_V_per_m2": 0.19, "asymmetry": 0.91, "Vzz_axis": "along c (towards a neighbouring B)", "isotope": "11B", "quadrupole_coupling_size_MHz": 0.183, "highest_NQR_line_MHz": 0.103}, "B2": {"Vzz_1e21_V_per_m2": -0.26, "asymmetry": 0.52, "Vzz_axis": "along b", "isotope": "11B", "quadrupole_coupling_size_MHz": 0.257, "highest_NQR_line_MHz": 0.134}, "B3": {"Vzz_1e21_V_per_m2": -0.2, "asymmetry": 0.05, "Vzz_axis": "at 62° to its shortest bond (to B)", "isotope": "11B", "quadrupole_coupling_size_MHz": 0.194, "highest_NQR_line_MHz": 0.097}}}, "structure": {"cell": {"a": 3.255, "b": 8.629, "c": 8.546}, "sites": [["Nb", "2a", 0, 0, 0], ["Nb", "4d", 0, 0.1788, 0.3242], ["Mo", "2a", 0, 0, 0.6465], ["Mo", "4e", 0.5, 0.2488, 0.5743], ["B", "2b", 0.5, 0, 0.2139], ["B", "2b", 0.5, 0, 0.436], ["B", "4e", 0.5, 0.1079, 0.8207]], "relaxed_in": "r²SCAN", "starting_structure": "a calculated one from the Alexandria database"}, "ground_state": {"method": "r²SCAN", "program": "dft", "energy_above_hull_meV_per_atom": 8, "magnetic_order": "none"}, "notes_on_the_results": {"notes": ["By Löwdin's projections, B1's p orbital along the axis of Vzz holds 0.85 electrons, and the two across it 0.91 each on average; B2's p orbital along the axis of Vzz holds 0.93 electrons, and the two across it 0.86 each on average; B3's p orbital along the axis of Vzz holds 0.92 electrons, and the two across it 0.87 each on average. These counts move charge from anions to cations, so they compare only between sites with like neighbours, and to about 0.03 electron. In our tests an imbalance of under 0.2 electron followed the gradient poorly.", "At Nb1, Nb2, Mo1 and Mo2, a coarser mesh of k-points may change the gradient by up to a quarter, or by 0.04 × 10²¹ V/m² where it is small.", "Where the asymmetry is near 1, Vzz's sign and axis say little."]}, "run_times": {"this_property": ["r²SCAN single point with electric field gradients, 2 runs (10 atoms): 19 s (1,584 k-points) and 25 s (3,328 k-points) on 16 vCPUs (AMD EPYC).", "r²SCAN single point (10 atoms, 704 k-points): 28 s on 4 vCPUs (AMD EPYC).", "Together these used 14 vCPU-minutes."]}}